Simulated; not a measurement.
{"what": "The least recoil energy that knocks Zr off a surface, as in sputtering and in the ion step of plasma atomic layer etching", "surface": "bare monoclinic ZrO₂(-111)", "kick": "It's given to the Zr atom, along the outward normal.", "series": "Other records change the material, its ending, the modifier, its coverage, the kicked atoms or the angle.", "method": "Born–Oppenheimer molecular dynamics in plane-wave PAW DFT, with r²SCAN in VASP, a cutoff of 400 eV and no dipole correction. It has Γ alone, Gaussian smearing of 0.08 eV, whose free energy it follows, and the PAW files O and Zr_sv.", "search": "The kicked atoms are given one common velocity, and the rest start still, at 0 K. Velocity Verlet moves them on VASP's forces, with no thermostat and a time step that keeps each move under about 0.1 Å. As bonds stretch, the electrons are solved again from spin-polarised starts, and a lower state is taken. A trial near the threshold then goes back to about where that state became the lower. The energy that it still gains is added to the outward motion of the kicked atoms and their ligands. A trial ends once the leading atom has turned back, or has come clear, with whatever it carries, by 2.5 Å more than the covalent radii's sum and at least 4 Å, or by 0.8 Å less once it's over the whole slab and pulled by under 0.2 eV/Å. One that does neither in 1.6 ps or 700 steps, or that nears the slab's next image, counts as not leaving. One that is clear counts as leaving if it has energy to spare. That is its kinetic energy along the normal, less the binding that remains and the numerical drift of the total energy, of which a hot molecule, or one with atoms that weren't kicked, is charged only its rise's share. The binding comes from the slab and the fragment calculated apart, each neutral and as it stands. Kicks are tried until one that takes it off and one that doesn't lie within 6%. That assumes that a stronger kick never does less, which can fail where the atom runs into others or can take them with it. Where that seemed likely, a weaker kick was tried too.", "limits": "This is one site and one direction, and counts only the first flight. What leaves is taken to be neutral, and the electrons stay in their lowest state that was found. Their total spin is free to change, which a real flight may be too quick for, and would then cost more. There are no vibrations, which would spread the threshold, and no spin–orbit coupling, which would lower it for a heavy open-shell atom. It isn't the ion energy at which sputtering begins, since an ion passes on only part of its energy, and that has to be turned outwards.", "check_against_measurements": "Three thresholds in r²SCAN were checked against electron-beam damage. A threshold's largest part is the energy to free an atom, which was checked by 24 elements' cohesive energies, without zero-point or spin–orbit terms. In r²SCAN those are a mean of 0.36 eV (6%) off, and the differences between elements 0.51 eV (25%), of which 94% have the right sign. The three thresholds meet the marks that were set beforehand, and those differences miss theirs, of 20%. Neither check has a surface of this sort, so it's unchecked.", "slab": "Zr₃₆O₇₂, over 133 Å². The slab was cut from the bulk crystal, with 3 trilayers, of which the lowest is held. Its back is bare and relaxed. Its lattice is r²SCAN+rVV10's, from our DFT code. Its free atoms were relaxed in r²SCAN in VASP, to a largest force of 0.04 eV/Å.", "threshold_in_r²SCAN": {"eV": 17.7, "between_eV": [17.28, 18.23], "found": "where the spare energy vanishes, by interpolation", "the_Zr_leaves_just_above_it_as": "ZrO₂"}, "doubts": ["Some of these results are doubtful; see the notes after them."], "the_kicked_atoms": {"about": "In r²SCAN, before the kick. Bonds are judged by distance, up to 1.25 times the covalent radii's sum, but none is counted between a compound's cations, and only one for an H on a non-metal. Bader's charges scatter by about 0.1 e between like atoms.", "kicked_mass_Da": 91.2, "depth_of_the_Zr_under_the_highest_atom_Å": 0.9, "bonds_to_the_rest_Å": {"Zr–O": [1.98, 2.0, 2.13, 2.26, 2.27, 2.28]}, "in_the_way": "Going straight, a kicked Zr would pass 1.76 Å from O 106. They're 1.98 Å apart at rest, and their covalent radii sum to 2.41. That atom is carried off too.", "Bader_charges_e": {"the_kicked_Zr": 2.62, "mean_of_the_atoms_that_hold_it": {"O": -1.3}}, "the_slab's_gap_on_these_k_points_eV": 4.16}, "frozen_removal_energy": {"about": "The energy to take the kicked atoms far away with every atom frozen, theirs and the slab's, as single points on the r²SCAN structure. The slab and the free atoms are each neutral, and each the lowest that a few starting spins led to. The other methods start from r²SCAN's electronic states, and only rVV10 has long-range dispersion. Nothing relaxes, so it's more than a desorption energy.", "eV": {"r²SCAN": 23.54, "r²SCAN+rVV10": 23.86, "PBEsol": 24.06, "RPBE": 21.76, "HSE06": 23.94}, "the_methods": "agree that it costs energy", "spread_eV": 2.29, "spread_%_of_r²SCAN's": 9.7, "moments_in_r²SCAN_μB": {"free Zr": 4, "the slab that is left": 4.0}, "note": "That is r²SCAN's lowest state of the free atom, but the real one's has 2 unpaired electrons, by ASE's table."}, "trials_in_r²SCAN": [{"kick_eV": 14.69, "outcome": "the Zr turned back", "after_fs": 209, "steps_calculated": 79, "highest_rise_Å": 3.28, "drift_of_the_total_energy_%_of_the_kick": 3.0}, {"kick_eV": 17.28, "outcome": "ZrO₂ comes clear, but would fall back", "after_fs": 299, "steps_calculated": 123, "highest_rise_Å": 5.19, "binding_that_remains_eV": 0.23, "spare_eV": -0.27, "drift_of_the_total_energy_%_of_the_kick": 3.5}, {"kick_eV": 18.23, "outcome": "ZrO₂ leaves", "after_fs": 243, "steps_calculated": 107, "highest_rise_Å": 5.24, "kinetic_energy_along_the_normal_eV": 0.82, "binding_that_remains_eV": 0.16, "spare_eV": 0.41, "drift_of_the_total_energy_%_of_the_kick": 2.5}, {"kick_eV": 21.85, "outcome": "ZrO₂ leaves", "after_fs": 166, "steps_calculated": 88, "highest_rise_Å": 5.26, "kinetic_energy_along_the_normal_eV": 3.08, "binding_that_remains_eV": 0.26, "spare_eV": 2.54, "drift_of_the_total_energy_%_of_the_kick": 1.9}, {"kick_eV": 26.38, "outcome": "ZrO₂ leaves", "after_fs": 134, "steps_calculated": 89, "highest_rise_Å": 5.39, "kinetic_energy_along_the_normal_eV": 5.62, "spare_eV": 5.16, "gained_by_changes_of_spin_state_eV": 0.01, "drift_of_the_total_energy_%_of_the_kick": 1.2}, {"kick_eV": 33.33, "outcome": "ZrO leaves", "after_fs": 117, "steps_calculated": 85, "highest_rise_Å": 6.16, "kinetic_energy_along_the_normal_eV": 9.67, "binding_that_remains_eV": 1.07, "spare_eV": 8.44, "gained_by_changes_of_spin_state_eV": 0.14, "drift_of_the_total_energy_%_of_the_kick": 0.6}], "the_slowest_flight_that_left": {"about": "In r²SCAN, after the kick of 18.23 eV. The rise, the kinetic energy and the pull are along the normal, for the centre of mass of the kicked atoms with any ligands that hung on them, less any that have broken away. Their moment is that within the PAW spheres, which hold only part of it.", "columns": ["fs", "rise_Å", "kinetic_energy_eV", "the_cell's_potential_energy_eV", "pull_back_eV_per_Å", "moment_μB"], "rows": [[8.68, 0.53, 16.38, 1.75, 5.58, 0.0], [18.25, 1.06, 13.17, 4.18, 6.32, 0.0], [27.19, 1.51, 10.21, 6.12, 7.0, 0.0], [39.89, 2.04, 6.45, 8.4, 6.77, 0.0], [55.11, 2.53, 3.56, 10.83, 6.33, 0.0], [77.9, 3.01, 1.78, 11.82, -3.38, 0.0], [104.51, 3.51, 1.08, 13.18, 3.0, 0.0], [140.74, 4.02, 0.92, 14.08, 1.2, 0.0], [179.33, 4.51, 1.14, 13.9, -0.04, 0.0], [222.34, 5.04, 1.06, 14.21, 0.93, 0.0]], "as_ZrO₂_comes_clear": {"angle_from_the_normal_deg": 33, "kinetic_energy_of_its_sideways_motion_eV": 0.33, "kinetic_energy_of_its_rotation_and_vibration_eV": 1.29, "kinetic_energy_of_the_slab_eV": 2.48, "largest_move_of_an_atom_of_the_slab_Å": 0.86}}, "least_energy_of_a_particle_that_could_give_the_kick": {"about": "By the kinematics of one elastic head-on collision, from the r²SCAN threshold. They hold only for one direct hit from behind the atom, as by an electron that has crossed a thin foil, and aren't thresholds for a plasma's ions.", "an_ion_eV": {"He": 110.0, "Ne": 29.8, "Ar": 20.8, "Kr": 17.7, "Xe": 18.2}, "an_electron_keV": 495.0}, "tests_of_the_method": {"The frozen removal energy in r²SCAN on a shifted 2×2 mesh": {"eV": 23.56, "difference_eV": 0.02, "difference_%": 0.1}}, "structure": {"about": "In Å, with atoms counted from 0.", "cell": [[11.97, 0.0, 0.0], [-4.981, 11.115, 0.0], [0.0, 0.0, 22.8]], "symbols": ["O", "O", "O", "O", "O", "O", "O", "O", "O", "Zr", "Zr", "Zr", "O", "O", "O", "Zr", "Zr", "Zr", "Zr", "Zr", "Zr", "O", "O", "O", "Zr", "Zr", "Zr", "O", "O", "O", "O", "O", "O", "O", "O", "O", "O", "O", "O", "O", "O", "O", "O", "O", "O", "Zr", "Zr", "Zr", "O", "O", "O", "Zr", "Zr", "Zr", "Zr", "Zr", "Zr", "O", "O", "O", "Zr", "Zr", "Zr", "O", "O", "O", "O", "O", "O", "O", "O", "O", "O", "O", "O", "O", "O", "O", "O", "O", "O", "Zr", "Zr", "Zr", "O", "O", "O", "Zr", "Zr", "Zr", "Zr", "Zr", "Zr", "O", "O", "O", "Zr", "Zr", "Zr", "O", "O", "O", "O", "O", "O", "O", "O", "O"], "positions": [[-3.298, 10.642, 2.0], [2.352, 6.937, 2.0], [8.003, 3.232, 2.0], [5.032, 4.147, 2.446], [10.682, 0.442, 2.446], [-0.619, 7.852, 2.446], [4.436, 0.532, 2.537], [5.106, 7.942, 2.537], [-1.214, 4.237, 2.537], [-1.773, 9.757, 2.899], [3.877, 6.052, 2.899], [9.528, 2.347, 2.899], [2.582, 4.364, 2.926], [8.232, 0.659, 2.926], [-3.069, 8.069, 2.926], [3.832, 2.599, 3.155], [4.501, 10.009, 3.155], [-1.819, 6.304, 3.155], [0.657, 3.833, 3.431], [6.307, 0.128, 3.431], [6.976, 7.538, 3.431], [1.8, 2.027, 3.142], [2.47, 9.437, 3.142], [8.12, 5.732, 3.142], [0.589, 0.353, 3.428], [1.258, 7.762, 3.428], [6.909, 4.058, 3.428], [5.876, 2.143, 3.948], [6.546, 9.553, 3.948], [0.226, 5.848, 3.948], [0.108, 9.667, 4.149], [5.758, 5.962, 4.149], [-0.562, 2.257, 4.149], [-2.708, 10.508, 4.498], [2.943, 6.803, 4.498], [8.593, 3.098, 4.498], [3.775, 2.959, 5.147], [4.445, 10.37, 5.147], [-1.875, 6.665, 5.147], [1.046, 3.921, 5.519], [6.696, 0.216, 5.519], [7.365, 7.626, 5.519], [0.245, 0.305, 5.739], [0.914, 7.715, 5.738], [6.565, 4.01, 5.739], [5.542, 2.072, 6.056], [6.211, 9.482, 6.056], [-0.109, 5.777, 6.056], [4.25, 0.471, 6.196], [4.919, 7.881, 6.196], [-1.4, 4.176, 6.195], [0.392, 9.703, 6.3], [6.042, 5.998, 6.3], [-0.278, 2.293, 6.3], [-2.683, 11.019, 6.526], [2.968, 7.314, 6.526], [8.618, 3.609, 6.526], [-1.561, 9.134, 6.622], [4.09, 5.429, 6.622], [9.74, 1.724, 6.622], [2.799, 3.829, 6.773], [8.449, 0.124, 6.773], [-2.851, 7.534, 6.773], [1.774, 1.891, 7.09], [2.443, 9.301, 7.09], [8.094, 5.596, 7.09], [1.645, 5.686, 7.312], [7.296, 1.981, 7.312], [-4.005, 9.391, 7.312], [4.569, 2.941, 7.686], [5.238, 10.35, 7.686], [-1.082, 6.645, 7.686], [0.411, 10.213, 8.331], [6.062, 6.508, 8.331], [-0.258, 2.804, 8.331], [-2.399, 11.054, 8.678], [3.251, 7.348, 8.678], [8.902, 3.643, 8.678], [2.466, 3.757, 8.879], [8.116, 0.052, 8.879], [-3.184, 7.462, 8.879], [1.431, 1.842, 9.405], [2.101, 9.252, 9.405], [7.751, 5.547, 9.405], [0.22, 0.168, 9.693], [0.89, 7.577, 9.692], [6.54, 3.873, 9.693], [2.035, 5.772, 9.399], [7.685, 2.067, 9.399], [-3.615, 9.477, 9.399], [4.51, 3.298, 9.677], [5.18, 10.708, 9.677], [-1.14, 7.003, 9.677], [5.76, 1.538, 9.92], [6.43, 8.948, 9.92], [0.11, 5.243, 9.921], [-0.519, 10.962, 9.937], [5.131, 7.257, 9.936], [-1.189, 3.552, 9.937], [-1.751, 9.074, 10.303], [3.9, 5.368, 10.303], [9.55, 1.664, 10.303], [3.308, 1.752, 10.39], [3.977, 9.162, 10.39], [-2.342, 5.457, 10.39], [0.337, 2.665, 10.835], [1.007, 10.075, 10.835], [6.656, 6.37, 10.835]], "held_atoms": [0, 1, 2, 3, 4, 5, 6, 7, 8, 9, 10, 11, 12, 13, 14, 15, 16, 17, 18, 19, 20, 21, 22, 23, 24, 25, 26, 27, 28, 29, 30, 31, 32, 33, 34, 35], "kicked_atoms": [96], "direction_of_the_kick": [0, 0, 1], "moves_of_over_0.2_Å_by_the_end_of_the_trial_at_18.23_eV": {"O 63": [0.11, 0.06, -0.34], "O 72": [-0.04, -0.85, 0.09], "O 73": [0.1, -0.13, 0.14], "O 74": [0.08, -0.29, 0.2], "O 75": [-0.43, 0.15, 0.11], "O 79": [-0.25, -0.09, 0.02], "O 80": [0.32, 0.21, 0.27], "Zr 81": [0.02, -0.08, 0.72], "Zr 82": [0.06, -0.17, -0.25], "O 84": [-0.11, -0.07, 0.62], "O 85": [0.1, -0.15, 0.42], "O 86": [0.03, 0.0, 0.28], "Zr 88": [-0.21, -0.03, -0.07], "Zr 89": [-0.23, 0.02, -0.08], "Zr 91": [-0.07, -0.01, 0.2], "Zr 92": [0.25, -0.15, -0.08], "O 95": [0.04, -0.15, -0.31], "Zr 96": [-0.75, 0.36, 5.24], "Zr 97": [0.06, -0.16, 0.2], "O 99": [-0.56, 1.33, 3.94], "O 101": [-0.21, -0.06, -0.05], "O 102": [-0.14, 0.52, 0.58], "O 105": [-0.26, 0.06, 0.32], "O 106": [-3.01, 1.21, 6.04], "O 107": [0.24, 0.19, 0.09]}}, "notes_on_the_results": {"doubts": ["At 33.26 eV: The electrons didn't converge after 113 fs of a trajectory."]}, "run_times": ["r²SCAN relaxation in VASP (108 atoms): 851 s on 32 vCPUs (AMD EPYC).", "single point in VASP (r²SCAN), 9 runs (105 to 108 atoms): 252 to 2,445 s each on 32 vCPUs (AMD EPYC).", "single points of a free atom or molecule in VASP, in several spin states (r²SCAN), 6 runs (1 to 3 atoms): 95 to 1,186 s each on 16 vCPUs (AMD EPYC, Intel Xeon).", "a leg of a r²SCAN trajectory in VASP, 27 runs (108 atoms): 1,380 to 9,758 s each on 32 vCPUs (AMD EPYC, Intel Xeon).", "a leg of a trajectory in VASP, with no result: 2,143 s on 32 vCPUs (AMD EPYC).", "single points in VASP (r²SCAN, r²SCAN+rVV10, PBEsol, RPBE), 2 runs (107 to 108 atoms): 329 to 1,078 s each on 32 vCPUs (AMD EPYC).", "single points of a free atom or molecule in VASP, in several spin states (r²SCAN, r²SCAN+rVV10, PBEsol, RPBE) (1 atoms): 1,006 s on 16 vCPUs (AMD EPYC).", "r²SCAN single point in VASP, with Bader's charges by critic2 (108 atoms): 126 s on 32 vCPUs (AMD EPYC).", "single points in VASP (r²SCAN, HSE06), 2 runs (107 to 108 atoms): 943 to 2,597 s each on 32 vCPUs (AMD EPYC, Intel Xeon).", "single points of a free atom or molecule in VASP, in several spin states (r²SCAN, HSE06) (1 atoms): 779 s on 16 vCPUs (Intel Xeon)."]}